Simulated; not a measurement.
{"formula": "PbO", "space_group": "P4/nmm", "property": "barrier to an ion's migration", "of": {"ion": "O", "charge": -2, "mechanism": "vacancy", "path": "the easiest that leads in all three directions"}, "method": {"name": "r²SCAN+rVV10 in a supercell, on paths from nudged elastic bands in the learned potential PET-MAD", "program": "The DFT code, with UPET 0.3.1 and ASE 3.30 for the paths", "known_error": "For doubly charged ions in crystals without moments we have compared only four barriers with measurements, which plain r²SCAN missed by 0.1 to 0.3 eV, three of them too low."}, "notes": ["The barrier is the least energy, above the lowest form of one isolated vacancy, at which the hops that were found join into one network in three directions. The energy to make the vacancy, its binding to other defects, and zero-point motion are left out.", "The supercell has 64 atoms and repeats every 11.3 Å, with the crystal's lattice held. The vacancy is made by removing O²⁻, against a uniform background charge, so no polaron goes with it.", "The potential's own values come from structures that the learned potential PET-MAD relaxed and DFT didn't. The potential was trained on r²SCAN, and has no notion of charge.", "The search follows a limited number of forms and hops, and can miss a lower path.", "Fixed settings of the search for hops, unless a run says otherwise: BFGS relaxes the defect's forms to 0.015 eV/Å or for 150 steps, whichever comes first. A band starts with 5 to 9 images between its ends, and has springs of 1 eV/Å² and the improved tangent. FIRE moves it to 0.3 eV/Å or for 25 steps, and then, with its top image climbing and looser limits for the others, to 0.04 eV/Å or for 80 steps. A band that passes a resting place is split there. A top image that hasn't settled is then moved on its own, by BFGS. A hop is given up if its ends relax to other places, if over 0.12 eV/Å is left on its top image, or if an atom jumps over 2.2 Å between images. In a larger cell BFGS relaxes each form and saddle to 0.01 eV/Å or for 110 steps, with a saddle kept from moving along its band. Any band still running 120 minutes into the search is stopped, and so is any relaxation at 180 minutes.", "Fixed settings of DFT's correction of a hop: it takes up to 10 quasi-Newton steps, which start from the potential's force constants and move no atom over 0.2 Å. They end once the next is predicted to change the energy by under 0.02 eV, or 0.06 after the last that is allowed, and that change is added. A saddle whose first forces reach 0.15 eV/Å (rms) is also tested by a step off it, if any step is left.", "The values leave out spin–orbit coupling.", "The remaining notes are on the crystal's structure and ground state.", "The gap in r²SCAN+rVV10 is typically 20 to 30% too narrow, by our tests."], "caution": "Some of these results are doubtful; see the notes after them.", "structure": {"origin_choice": 2, "cell": {"a": 3.979, "c": 5.012}, "sites": [["Pb", "2c", 0.25, 0.25, 0.2363], ["O", "2a", 0.75, 0.25, 0]], "relaxed_in": "r²SCAN+rVV10", "starting_structure": "a measured one from the Crystallography Open Database"}, "values": {"barrier_in_all_three_directions_eV": 1.72, "hops_calculated_in_DFT": [{"between": "two O sites", "length_Å": 5.01, "direction": "along c", "saddle_above_the_lowest_form_eV": 1.72}], "neighbours_of_the_moving_ion": {"at_the_limiting_saddle": "2 Pb at 2.24 Å, 2 more Pb at 2.70 to 2.75 Å and 4 O at 3.23 to 3.26 Å", "nearest_other_atom_there": "Pb at 3.59 Å", "nearest_Pb_there_had_they_not_moved": "2.13 Å", "nearest_Pb_when_it_is_on_its_lattice_site": "4 at 2.32 Å"}, "by_the_learned_potential_alone": {"barrier_in_all_three_directions_without_size_correction_eV": 1.62, "energies_along_the_limiting_hop_without_size_correction_eV": [0.0, 0.15, 0.97, 1.62, 1.56, 1.51, 1.62, 1.35, 0.59, 0.13, 0.0], "limiting_hop_bows_by_Å": 0.0}}, "ground_state": {"method": "r²SCAN+rVV10", "program": "dft", "energy_above_hull_meV_per_atom": 0, "magnetic_order": "none"}, "notes_on_the_results": {"notes": ["The path also needs 1 other kind of hop, with a lower saddle, which this calculation left to the potential.", "The barrier isn't corrected for the strain between the defect and its periodic copies, which is often worth 0.1 eV. The potential's correction, from a cell of 320 atoms (20.1 Å), wasn't applied, since its energies, on structures that it relaxed and DFT didn't, shift there against each other by up to 0.09 eV, which for an anion's vacancy may come from a change of its charge in the potential, and not from strain. By a sum over point charges, the charge's interaction with its copies makes the barrier too high by about 1.0 eV divided by the static permittivity, which wasn't calculated.", "In the potential, and before any correction for the cell's size, the limiting hop has a resting place on the way, 0.11 eV below the saddle.", "On the potential's vacancy and saddle, r²SCAN+rVV10 found forces of 0.07 eV/Å (rms). Relaxing them in r²SCAN+rVV10 moved atoms by up to 0.11 Å. That took 1 step for the vacancy and 1 step for the saddle.", "The easiest path, which crosses the crystal in the ab plane, takes 0.44 eV, by a calculation that rests partly on structures which only the potential relaxed.", "To the potential this lattice is squeezed, with a mean pressure of 1.8 GPa, which can shift its own values.", "In the supercell the potential has 0.45 eV for the saddle that limits its own easiest path, and on the same structures, with no atom moved, a second potential, PET-OMat, has 0.49 eV."]}, "run_times": {"this_property": ["The learned potential PET-MAD, relaxations and nudged elastic bands for a vacancy's hops (63 atoms, at least 4 paths, minima and saddles relaxed again with 319 atoms): 5.3 min on 16 vCPUs (AMD EPYC).", "The learned potential PET-MAD, finite-difference Hessian to precondition DFT's steps, 2 runs (63 atoms): 45 to 52 s each on 4 vCPUs (AMD EPYC).", "r²SCAN+rVV10 single point, 4 runs (63 atoms, 1 k-point, charged cell): 23 to 29 s each on 4 vCPUs (AMD EPYC), summing to 1.7 min.", "Together these used 97 vCPU-minutes."]}}